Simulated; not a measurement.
{"formula": "AcRePO", "space_group": "P4/nmm", "property": "orbital make-up of the electronic states", "method": {"name": "r²SCAN, with Löwdin's projections of the states", "program": "our DFT code", "known_error": "In our tests on 61 crystals, our DFT code and VASP agreed within 0.05 eV on a centre and 1 point on a share nine times in ten, but another choice of orbitals often changes a share by 10 to 60% of itself, and typically moves a centre by 0.1 eV, or by 0.3 for an early metal's d and 0.7 for a metal's p."}, "notes": ["Our DFT code projects the states on free atoms' orbitals, made orthogonal by Löwdin's method, and our own script averages over energy, so counts and shares are approximate.", "A shell's centre is the mean energy of the middle 80% of its filled states, over all its element's atoms, and its marks are the means around their 10% and 90% points. Its count includes its share of the bonds, so a formally empty shell has one too.", "What a shell has below the lowest energy that is counted, as in the 2s bands of N, O and F, is left out, so its count can be short.", "Energies are from the Fermi level, and states are counted down to −12 eV. A shell may have gaps between its marks, so its centre is a mean and needn't be a level. Weight in a distant band can pull a mark far out, and the centre too.", "Densities of states are of both spins, and are converged to about 5%, except beside narrow peaks and in dips. Those at the Fermi level are averaged over about 0.1 eV, so beside a steep edge they take in its tail.", "The rest of the states lies in shells that aren't named, such as most elements' outer s, or in no orbital, as between the atoms. Most metals' empty p shells aren't projected on, so their neighbours' counts and shares take in part of that weight.", "The d shell of Ac is wide enough to take in part of the neighbours' states, so its weight in the filled states and at the Fermi level can be too high.", "The f shell of Ac is empty in the free atom, so its count is mixed in from other states, and its weight in the filled states and at the Fermi level depends much on the projection.", "These states are calculated without spin–orbit coupling, which would split Re 5d."], "values": {"filled_shells": {"Ac 6d": {"electrons_per_atom": 1.4, "centre_eV": -3.78, "lower_mark_eV": -6.3, "upper_mark_eV": -1.3}, "Ac 5f": {"electrons_per_atom": 0.5, "centre_eV": -3.23, "lower_mark_eV": -6.6, "upper_mark_eV": -0.9}, "Re 5d": {"electrons_per_atom": 6.1, "centre_eV": -2.68, "lower_mark_eV": -6.3, "upper_mark_eV": -0.4}, "P 3p": {"electrons_per_atom": 3.5, "centre_eV": -4.26, "lower_mark_eV": -6.1, "upper_mark_eV": -1.8}, "O 2p": {"electrons_per_atom": 4.5, "centre_eV": -3.5, "lower_mark_eV": -4.4, "upper_mark_eV": -2.6}}, "states_at_the_fermi_level_per_eV_per_atom": 0.33, "mean_states_per_eV_per_atom_in_ranges_from_the_fermi_level": {"−1.5 to 0 eV": 0.5, "−0.3 to 0 eV": 0.52, "0 to 0.3 eV": 0.33, "0 to 1.5 eV": 0.3}, "shares_at_the_fermi_level_percent": {"Re 5d": 77, "P 3p": 8, "Ac 6d": 6, "Ac 5f": 2, "O 2p": 1, "the rest": 6}, "states_at_the_fermi_level_per_eV_per_atom_of_its_element": {"Ac 6d": 0.075, "Ac 5f": 0.021, "Re 5d": 1.03, "P 3p": 0.11, "O 2p": 0.015}}, "structure": {"origin_choice": 2, "cell": {"a": 4.029, "c": 9.282}, "sites": [["Ac", "2c", 0.25, 0.25, 0.3536], ["Re", "2a", 0.75, 0.25, 0], ["P", "2c", 0.25, 0.25, 0.8572], ["O", "2b", 0.75, 0.25, 0.5]], "relaxed_in": "r²SCAN", "starting_structure": "a calculated one from the Open Quantum Materials Database"}, "ground_state": {"method": "r²SCAN", "program": "our DFT code", "energy_above_hull_meV_per_atom": 17, "magnetic_order": "none"}, "notes_on_the_results": {"notes": ["Within 1.5 eV of the Fermi level the density of states, per eV and atom and averaged over about 0.1 eV, is highest (0.74) at −0.35 eV. It stays above half of that from −1.23 to −0.03 eV. Within 1.5 eV of the Fermi level it is lowest (0.18) at +0.50 eV."]}, "run_times": {"this_property": ["Our DFT code, r²SCAN single point with density of states (8 atoms, 324 k-points, 1,792-point k-mesh for the density of states): 61 s on 4 vCPUs (Intel Xeon)."]}}